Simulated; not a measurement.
{"formula": "Y6VBi2", "space_group": "P-62m", "property": "magnetic ground state among collinear orders", "method": {"name": "r²SCAN+rVV10", "program": "dft", "known_error": "On metals of V to Ni other than oxides and halides in our tests, it told rightly whether a magnet has a net moment or is an antiferromagnet in 82 of 96, made strong magnets' net moments 14% too large on average, and gave moments to 13 of 22 that have no magnetic order. Its competing phases and elements may have used any of our builds. Put on one zero, their energies agreed within 0.13 meV per atom in nine of ten, but about one magnetic run in fifty ended in another state."}, "notes": ["The moments are spins alone, and a site's is that within a sphere whose radius is about 0.4 of its atom's shortest bond.", "A label such as Y1 counts that element's sites, in the structure's order.", "The values with spin–orbit coupling rest on a further run, with no atom moved and the spins started along c. All the others leave it out.", "Moments that are too large can reverse the polarisation's sign, as they do in iron.", "In our tests, without rVV10, r²SCAN made most magnetic metals' net moments too large, a few by over half. A weak moment can be several times too large, and even a large one may not be real."], "caution": "Some of these results are doubtful; see the notes after them.", "values": {"magnetic_order": "ferrimagnetic", "kind_of_order_is_decided_in_this_method": true, "net_moment_μB_per_formula_unit": 0.16, "magnetisation_T": 0.007, "site_moments_μB": {"Y1": -0.29, "Y2": -0.12, "V": 2.66}, "spin_polarisation_at_fermi_level_percent": -57, "with_spin_orbit": {"sizes_of_spin_moments_μB": {"Y": {"from": 0.12, "to": 0.29}, "V": 2.66}, "net_spin_moment_μB_per_formula_unit": 0.16}, "without_it_on_the_same_k_points": {"sizes_of_spin_moments_μB": {"Y": {"from": 0.12, "to": 0.29}, "V": 2.66}, "net_spin_moment_μB_per_formula_unit": 0.19}, "list_of_orders": [{"order": "parallel spins on V", "energy_meV_per_magnetic_atom": 0}, {"order": "spins opposed in none of the V–V pairs at 4.31 Å and 1/3 at 8.37 Å", "energy_meV_per_magnetic_atom": 73}, {"order": "spins opposed in none of the V–V pairs at 4.31 Å and 2/3 at 8.37 Å", "energy_meV_per_magnetic_atom": 127}, {"order": "spins opposed in all of the V–V pairs at 4.31 Å and none at 8.37 Å", "energy_meV_per_magnetic_atom": 268}]}, "structure": {"cell": {"a": 8.372, "c": 4.311}, "sites": [["Y", "3f", 0.4028, 0, 0], ["Y", "3g", 0.7565, 0, 0.5], ["V", "1a", 0, 0, 0], ["Bi", "2d", "1/3", "2/3", 0.5]], "relaxed_in": "r²SCAN+rVV10", "starting_structure": "a calculated one from the Alexandria database"}, "ground_state": {"method": "r²SCAN+rVV10", "program": "dft", "energy_above_hull_meV_per_atom": 15}, "notes_on_the_results": {"notes": ["By their coarse meshes of k-points, the list's energies can be several meV off.", "The polarisation is averaged over about 0.1 eV, and is negative since it favours the minority spin.", "The sites' moments are largely cancelled by an opposed spin that is spread over the other atoms and between them.", "This is the lowest state found from six collinear starts. The list's distances and energies, per V, are from rougher runs with fewer k-points, on the structure relaxed from parallel spins. With the two compared states relaxed and with the full k-points, the best other state of short period whose large spins aren't parallel (spins opposed in none of the pairs at 4.31 Å and 2/3 at 8.37 Å) lies 125 meV per V higher. An order that turns over less often, as with two layers up and two down, or unevenly, as with one spin in four, lies closer to parallel spins, at +73 meV per V in the rougher runs, but isn't counted as the best other state. The list leaves out further states, from +341 up."]}}